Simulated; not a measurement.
{"formula": "Na2Cu(CO3)(SO4)", "space_group": "P2_1/m", "property": "Bader charges", "method": {"name": "r²SCAN+U (U = 3 eV on Cu), with Bader's analysis of the density", "program": "our DFT code", "known_error": "In our tests on over 100 crystals, our DFT code's and VASP's mean charges of an element differed by 0.01 e in the median, and by about 0.3 e at most, in perchlorates, where our DFT code's match a calculation with all the electrons."}, "notes": ["Sites are numbered by element in the order of the structure's list, and are given only where an element's atoms differ by 0.05 e or more.", "A Bader charge is not an oxidation state: in a salt it's usually smaller, and in an alloy it also counts how the atoms share the space.", "Our own script averages the atoms' charges, and gives any maximum of the density on a bond between two like atoms of a non-metal or metalloid to those atoms.", "The remaining notes are on the crystal's structure and ground state.", "In our tests on ten oxides and oxychlorides of divalent Cu, the gap in r²SCAN with a U missed measured ones by 0.4 eV on average, and was from 1.0 too narrow to 0.4 too wide.", "r²SCAN+U can choose the wrong magnetic order, or give one to a crystal that really has none."], "caution": "The crystal's structure or ground state is in some doubt; see the notes after the results.", "structure": {"cell": {"a": 5.011, "b": 7.123, "c": 8.569, "beta": 91.76}, "sites": [["Na", "4f", 0.2423, -0.0024, 0.2724], ["Cu", "2e", 0.7852, 0.25, 0.1415], ["C", "2e", 0.7262, 0.25, 0.4174], ["S", "2e", 0.2826, 0.25, 0.9089], ["O", "2e", 0.1605, 0.25, 0.066], ["O", "2e", 0.5293, 0.25, 0.3137], ["O", "2e", 0.5823, 0.25, 0.9366], ["O", "2e", 0.6937, 0.25, 0.5607], ["O", "2e", 0.9585, 0.25, 0.3537], ["O", "4f", 0.2051, 0.0803, 0.8225]], "relaxed_in": "r²SCAN+U (U = 3 eV on Cu)", "starting_structure": "a calculated one from the Materials Project"}, "values": {"mean_charges_e": {"Na": 0.91, "Cu": 1.24, "C": 2.37, "S": 4.07, "O": -1.36}, "charges_of_unlike_sites_e": {"O1": -1.42, "O2": -1.24, "O3": -1.41, "O4": -1.33, "O5": -1.22, "O6": -1.44}, "mean_basin_volumes_Å3": {"Na": 8.8, "Cu": 9.9, "C": 3.4, "S": 3.5, "O": 16.2}}, "ground_state": {"method": "r²SCAN+U", "program": "our DFT code", "energy_above_hull_meV_per_atom": 35, "magnetic_order": "ferromagnetic", "kind_of_order_is_decided_in_this_method": false}, "notes_on_the_results": {"notes": ["The basins leave out 3% of the cell, where the density is under 0.001 electrons per bohr³.", "The remaining notes are on the crystal's structure and ground state.", "The magnetic order is undecided, since the lowest states are too close to rank with confidence."]}, "run_times": {"this_property": ["Our DFT code, r²SCAN+U single point with Bader charges (24 atoms, 144 k-points, spin-polarised): 69 s on 16 vCPUs (Intel Xeon)."]}}